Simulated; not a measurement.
{"formula": "WTe2", "space_group": "R3m", "property": "effective masses", "method": {"name": "r²SCAN+rVV10 without spin–orbit coupling or phonons, as the bare bands' conductivity masses, averaged over each edge's carriers at 300 K", "program": "The DFT code and BoltzTraP2 26.3.1", "known_error": "In our tests against HSE06 with spin–orbit coupling, r²SCAN's mean masses were 8% off for the electrons of 12 semiconductors and 13% off for the holes of nine, which were mostly too light."}, "notes": ["A carrier's mass is the harmonic mean over directions.", "The distance to the next band is the least at one k-point, among the states within 0.1 eV of the edge.", "Spin–orbit coupling on its heavy atoms can change the masses markedly.", "Coordinates of k are in the reciprocal axes of the conventional cell.", "The remaining notes are on the crystal's structure and ground state.", "Without spin–orbit coupling, a narrow gap in r²SCAN+rVV10 of a compound of Sb, Te, Hg or Tl can be too wide as well as too narrow.", "With spin–orbit coupling a gap in r²SCAN+rVV10 is usually too narrow, so it needn't be nearer the real one than the gap without."], "caution": "The crystal's structure or ground state is in some doubt; see the notes after the results.", "values": {"electron_mass_mₑ": 0.5, "electron_masses_by_direction_mₑ": {"in the ab plane": 0.43, "along c": 0.78}, "electron_density_of_states_mass_mₑ": 2.3, "effective_density_of_conduction_states_at_300_K_per_cm3": 8.5e+19, "conduction_bottom_at": "near k = (0.2, 0.2, 0)", "distance_to_the_next_conduction_band_eV": 0.79, "hole_mass_mₑ": 1.1, "hole_masses_by_direction_mₑ": {"in the ab plane": 0.92, "along c": 1.6}, "hole_density_of_states_mass_mₑ": 1.4, "effective_density_of_valence_states_at_300_K_per_cm3": 4e+19, "valence_top_at": "zone-boundary point k = (0, 0, 1.5)", "distance_to_the_next_valence_band_eV": 1.02}, "structure": {"cell": {"a": 3.543, "c": 21.452}, "sites": [["W", "3a", 0, 0, 0], ["Te", "3a", 0, 0, 0.2496], ["Te", "3a", 0, 0, 0.4172]], "relaxed_in": "r²SCAN+rVV10", "starting_structure": "a calculated one from the Open Quantum Materials Database"}, "ground_state": {"method": "r²SCAN+rVV10", "program": "dft", "energy_above_hull_meV_per_atom": 35, "magnetic_order": "none"}, "notes_on_the_results": {"notes": ["The remaining notes are on the crystal's structure and ground state.", "The crystal lies 35 meV per atom above another structure of this formula, one from the Materials Project in space group Pmn2_1."]}, "run_times": {"this_property": ["r²SCAN+rVV10 single point with band energies, 7 runs (3 atoms, 196 k-points): from 4 s (bands at 1 k-point) to 13 s (bands at 320 k-points) on 4 vCPUs (AMD EPYC), summing to 65 s.", "BoltzTraP2, band interpolation and Boltzmann transport (3 atoms, 2 bands, 655 irreducible k-points): 37 s on 4 vCPUs (Intel Xeon).", "Together these used 6.8 vCPU-minutes."]}}